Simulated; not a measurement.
{"formula": "BaZn2P2", "space_group": "P-3m1", "property": "refractive index and optical absorption", "method": {"name": "r²SCAN by independent particles, moved to HSE06's gap, without excitons, local fields, phonons or spin–orbit coupling", "program": "dft", "known_error": "In our tests on 54 crystals with direct gaps over 1.2 eV, it missed the refractive index measured below the gap by 3% on average, while Abbe numbers were about a quarter too high, and absorption near the edge was often only half the measured."}, "notes": ["The onsets share the error of HSE06's gap. In our tests on 150 semiconductors to which it gave 1 to 4 eV, HSE06 missed the measured gap by 0.3 eV on average, and was up to about 1 eV too narrow in ionic ones.", "Coordinates of k are in the reciprocal axes of the conventional cell."], "caution": "Some of these results are doubtful; see the notes after them.", "values": {"refractive_index_at_long_wavelengths": 3.12, "electronic_permittivity": 9.76, "refractive_index_at_589_nm": 3.92, "refractive_index_at_589_nm_by_polarisation": {"across c": 3.75, "along c": 4.24}, "birefringence_at_long_wavelengths": 0.062, "birefringence_at_589_nm": 0.487, "abbe_number": null, "onset_of_direct_absorption_at_1_per_μm_eV": 1.98, "onset_above_band_gap_eV": 0.78, "onset_of_direct_absorption_at_10_per_μm_eV": 2.23, "direct_absorption_at_589_nm_per_μm": 2.2, "efficiency_of_an_ideal_solar_cell_0.5_μm_thick_by_direct_absorption_percent": 14.3}, "structure": {"cell": {"a": 4.139, "c": 7.444}, "sites": [["Ba", "1a", 0, 0, 0], ["Zn", "2d", "1/3", "2/3", 0.3759], ["P", "2d", "1/3", "2/3", 0.7119]], "relaxed_in": "r²SCAN", "starting_structure": "a calculated one from the Open Quantum Materials Database"}, "ground_state": {"method": "r²SCAN", "program": "dft", "energy_above_hull_meV_per_atom": 43, "magnetic_order": "none"}, "notes_on_the_results": {"notes": ["Every transition is moved up by 0.49 eV, which makes the least direct gap 1.61 eV, as in HSE06. The band gap in HSE06 is 1.21 eV, and without phonons nothing is absorbed between the two.", "The transition across r²SCAN's least direct gap, at a point near k = (0.01, 0, 0.09), is weak: its Kane energy 2|p|²/m is 0.04 eV, as a mean over polarisations (0.04 across c and 0.02 along c). That is summed over the 2 transitions within about 0.03 eV of the lowest. The first transition at that point whose mean Kane energy is 1 eV or more lies 0.78 eV higher.", "Direct absorption that is under 1 per μm, but can still matter in a thick piece, begins at the least direct gap of 1.61 eV.", "Some polarisation reaches 1 per μm at 1.96 eV, and at 2.16 eV all of them do, a spread of 0.20 eV. By axis, it is first reached at 2.16 eV across c and 1.96 eV along c.", "Up to 9 eV, the mean ε₂, smoothed by 0.1 eV, has peaks of 9.2 at 2.7 eV, 13 at 3.7 eV and 15 at 5.6 eV.", "Light of 589 nm lies above the direct gap, so the index there is the real part of a complex one, which we haven't tested and which can change fast with the wavelength. The mean index rises by 0.4007 from 656 to 486 nm, for an Abbe number of 7.3, which doesn't count, since the crystal absorbs at or near those wavelengths.", "Sunlight (AM1.5G) offers 39.7 mA/cm² above the band gap of 1.21 eV, of which a film 500 nm thick on a mirror, with no reflection at its front, absorbs 17.4 by direct transitions. With only the radiative loss of a perfect absorber with that gap, a film's efficiency would be 14.3%. With so indirect a gap a real film also absorbs with a phonon's help, as silicon does, and could be far more efficient.", "The remaining notes are on the crystal's structure and ground state.", "The crystal lies 43 meV per atom above another structure of this formula, one built by analogy with a form of BaZn₂As₂, in space group Pnma.", "At its size, the gap in r²SCAN is typically 20 to 40% too narrow, by our tests, and can be under half the real one."]}, "run_times": {"this_property": ["HSE06 single point with band energies (5 atoms, 196 k-points, bands at 3 k-points): 13 s on 16 vCPUs (Intel Xeon).", "r²SCAN single point with independent-particle optics (5 atoms, 375 k-points, 49 bands, k·p interpolation between the k-points): 26 s on 4 vCPUs (Intel Xeon).", "r²SCAN single point with independent-particle optics (5 atoms, 375 k-points, 1 k-point for the optics, 13 empty bands): 6 s on 4 vCPUs (AMD EPYC).", "Together these used 5.6 vCPU-minutes."]}}